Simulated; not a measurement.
{"formula": "YMoB4", "space_group": "Pbam", "property": "surface energy and band edges", "of": {"face": "(1 0 0)", "termination": "B (out of YMoB), with B at 0.48 Å, YMo (out of YMoB) at 1.44 Å, B at 1.52 Å, B at 2.06 Å, B at 2.35 Å, B at 2.89 Å, YMoB at 2.99 Å, B at 3.50 Å, B at 3.93 Å, YMoB at 4.44 Å and B at 4.53 Å beneath it as cut"}, "method": {"name": "r²SCAN on a slab, with HSE06 for the band edges that are marked so", "program": "dft", "known_error": "In our tests on ten faces, ionisation energies were on average 0.4 eV off in HSE06 and 0.8 in r²SCAN, and up to 1.1 and 1.7 too low (MgO), and seven faces' affinities 0.3 and 0.4 eV off on average, and up to 0.9 and 1.2; the surface energy is untested."}, "notes": ["The band edges given are the crystal's own.", "Broken B–B bonds may be left dangling, and a face that rebonds can have a far lower energy and other band edges.", "The surface stress is rough: in our test on one face of a metal, it went from 0.8 to 1.9 N/m with the mesh and the thickness.", "The cut isn't flat, but goes round some atoms.", "The slab is bare and stoichiometric. A learned potential (PET-OMat) chose its cut and starting positions, from which r²SCAN relaxed it, with its middle held. A reconstruction may have been missed.", "The remaining notes are on the crystal's structure and ground state.", "In an intermetallic compound, boride, carbide or silicide of a transition metal, the gap in r²SCAN can be too wide as well as too narrow."], "caution": "Some of these results are doubtful; see the notes after them.", "structure": {"cell": {"a": 6.024, "b": 11.638, "c": 3.623}, "sites": [["Y", "4g", 0.1272, 0.1496, 0], ["Mo", "4g", 0.1285, 0.417, 0], ["B", "4h", 0.0241, 0.6933, 0.5], ["B", "4h", 0.1138, 0.5473, 0.5], ["B", "4h", 0.1339, 0.9682, 0.5], ["B", "4h", 0.2141, 0.8142, 0.5]], "relaxed_in": "r²SCAN", "starting_structure": "a measured one from the Crystallography Open Database", "slab": {"atoms": 72, "thickness_A": 18.1, "surface_cell": {"a": 3.62, "b": 11.64, "gamma": 90.0}}}, "values": {"surface_energy_J_per_m2": 2.84, "ionisation_energy_eV": 4.46, "electron_affinity_eV": 4.14, "ionisation_energy_hse06_eV": 4.64, "electron_affinity_hse06_eV": 4.12, "work_function_eV": 4.3, "gap_at_face_eV": 0.0, "tensile_surface_stress_averaged_over_directions_N_per_m": 0.8, "outer_atoms_move_out_from_slab_middle_A": {"B": -0.29}}, "ground_state": {"method": "r²SCAN", "program": "dft", "energy_above_hull_meV_per_atom": 0, "magnetic_order": "none"}, "notes_on_the_results": {"notes": ["The face has states of its own at the Fermi level. Moments or a larger reconstruction could open a gap and lower the energy.", "HSE06 was run on a mesh that is coarse for a slab with no gap, so its band edges are less sure.", "The cut breaks 47.4 Y–B (2.67 to 2.82 Å), 14.2 Y–Mo (3.08 to 3.12 Å) and 9.5 B–B (1.78 to 1.81 Å) bonds per nm², for the two new faces together."]}, "run_times": {"this_property": ["The learned potential PET-OMat, first guess at the structure, which DFT may not use (24 atoms): 9 s on 4 vCPUs (Intel Xeon).", "The learned potential PET-OMat, screening and relaxations of candidate slabs, 3 runs (at most 128 atoms): from 40 s (1 face) to 4.8 min (14 faces) on 16 vCPUs (AMD EPYC), summing to 7.7 min.", "r²SCAN relaxation in a fixed cell (120 atoms, 6 k-points, cell with vacuum, 7 steps): 5 s on one H100 GPU.", "r²SCAN relaxation in a fixed cell (120 atoms, 12 k-points, cell with vacuum, 5 steps): 68 s on 16 vCPUs (AMD EPYC).", "r²SCAN relaxation in a fixed cell, 2 runs (24 atoms, cell with vacuum): 61 s (28 k-points, 7 steps) and 1.9 min (60 k-points, 5 steps) on 4 vCPUs (Intel Xeon).", "r²SCAN single point (120 atoms, 30 k-points, cell with vacuum): 1.7 min on 16 vCPUs (AMD EPYC).", "r²SCAN single point, 3 runs (24 atoms): from 68 s (810 k-points) to 2.1 min (870 k-points) on 4 vCPUs (Intel Xeon), summing to 4.9 min.", "r²SCAN relaxation in a fixed cell, 5 runs (cell with vacuum): from 28 s (48 atoms, 14 k-points, 7 steps) to 3.9 min (192 atoms, 12 k-points, 6 steps) on 16 vCPUs (AMD EPYC), summing to 7.8 min.", "r²SCAN single point, 7 runs: from 20 s (48 atoms, 12 k-points, cell with vacuum) to 5.3 min (192 atoms, 30 k-points, cell with vacuum) on 16 vCPUs (AMD EPYC), summing to 10 min.", "r²SCAN single point (24 atoms, 24 k-points, cell with vacuum): 23 s on 4 vCPUs (AMD EPYC).", "HSE06 single point with band energies (24 atoms, 64 k-points, bands at 6 k-points): 32 s on 16 vCPUs (AMD EPYC).", "r²SCAN single point with band energies, 2 runs (24 atoms, bands at 1 k-point): 10 s (64 k-points) and 10 s (72 k-points) on 4 vCPUs (AMD EPYC).", "HSE06 single point, 3 runs (cell with vacuum): from 67 s (24 atoms, 24 k-points) to 11 min (120 atoms, 6 k-points) on 16 vCPUs (AMD EPYC), summing to 15 min.", "Together these used 12 vCPU-hours and 5 s of an H100.", "These runs were for 3 cuts of its faces together."]}}